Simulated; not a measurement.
{"material": "amorphous Zn₆₈In₃₂ oxide", "nominal_atomic_percent": {"In": 14.81, "O": 53.7, "Zn": 31.48}, "how_its_cells_were_made": "The learned potential PET-MAD-S 1.6 cooled 6 melts of about 99 atoms (starting temperature 2700 to 3300 K) at 59 to 73 K/ps, with its pressure corrected to DFT's, to 45% of their starting temperature, and then to 300 K in a few ps. VASP, in r²SCAN+rVV10 without spin, then relaxed each glass's atoms and volume at 0 K. Springs kept the hot anions from pairing. So fast a quench leaves more disorder than a real glass has, and the composition may really crystallise or unmix.", "cell": "Number 5 of 6. One cell's values scatter about the glass's.", "atoms_in_the_cell": {"In": 14, "O": 51, "Zn": 30}, "structure": {"method": "A learned potential's quench, last relaxed in r²SCAN+rVV10 by our DFT code.", "cubic_cell_side_angstrom": 10.72, "positions_angstrom": {"In": [[8.42, 10.68, 5.42], [3.57, 1.69, 9.19], [1.07, 8.97, 5.54], [7.61, 8.96, 2.26], [9.36, 5.02, 5.55], [9.7, 4.0, 10.59], [1.17, 3.79, 8.27], [10.15, 2.57, 2.59], [6.02, 3.71, 9.9], [6.41, 6.29, 3.4], [8.29, 9.54, 8.69], [9.95, 6.4, 2.53], [3.03, 6.65, 6.55], [4.32, 8.79, 3.72]], "O": [[9.1, 3.27, 4.27], [6.09, 4.29, 3.89], [5.1, 3.06, 8.1], [4.31, 6.8, 2.81], [9.68, 1.11, 6.67], [5.49, 4.47, 1.03], [10.36, 10.15, 9.15], [2.92, 4.97, 7.7], [6.16, 1.59, 2.76], [4.02, 10.02, 2.03], [4.57, 10.15, 5.25], [1.45, 10.24, 3.86], [1.78, 10.17, 7.1], [8.03, 3.71, 9.36], [0.78, 5.81, 3.7], [6.48, 8.32, 3.98], [4.76, 7.56, 7.08], [10.51, 2.32, 9.17], [6.23, 9.06, 9.1], [2.7, 7.82, 4.81], [5.24, 1.64, 10.55], [9.81, 9.0, 5.04], [9.09, 7.78, 9.58], [9.75, 8.42, 1.96], [0.52, 3.71, 1.28], [7.52, 9.26, 6.67], [0.97, 2.43, 4.08], [3.89, 2.11, 5.19], [8.98, 5.61, 0.97], [1.15, 7.54, 7.3], [0.11, 5.23, 9.26], [8.48, 10.66, 3.34], [2.73, 3.55, 9.97], [6.86, 1.37, 5.67], [0.36, 4.1, 6.29], [4.57, 0.29, 7.89], [8.85, 6.49, 6.96], [3.89, 6.9, 10.21], [2.21, 2.08, 7.53], [7.53, 10.21, 0.63], [1.52, 8.67, 10.54], [6.49, 5.87, 9.31], [2.26, 0.88, 10.68], [8.37, 2.83, 1.4], [10.41, 0.74, 1.58], [6.74, 7.18, 1.46], [8.47, 6.33, 4.12], [7.53, 0.82, 8.66], [3.27, 4.9, 4.91], [3.32, 2.39, 2.46], [7.99, 3.83, 6.68]], "Zn": [[10.44, 2.34, 5.53], [6.16, 0.03, 10.03], [7.66, 5.22, 7.96], [3.21, 5.32, 9.65], [5.42, 0.96, 4.43], [0.24, 0.85, 10.49], [4.95, 6.4, 0.95], [6.69, 3.44, 2.14], [0.53, 0.79, 7.83], [2.17, 2.81, 0.95], [4.23, 3.55, 3.77], [10.33, 8.68, 0.09], [5.29, 7.39, 8.94], [5.49, 9.37, 7.03], [3.28, 0.52, 6.4], [2.64, 9.8, 0.78], [1.45, 8.98, 8.66], [1.5, 4.19, 4.66], [10.43, 10.05, 2.98], [7.25, 3.14, 5.02], [7.93, 1.0, 1.69], [7.79, 6.65, 10.58], [6.11, 1.47, 7.47], [8.7, 2.3, 8.13], [4.64, 1.14, 1.63], [8.31, 7.81, 5.58], [2.38, 1.16, 3.68], [3.74, 3.46, 6.67], [10.3, 6.77, 8.28], [2.62, 6.31, 3.52]]}}, "density": {"method": "The volume that VASP's r²SCAN+rVV10 gave after the learned potential's quench.", "known_error": "It was 4% from the measured density (root mean square) in 45 oxide glasses and dense films.", "g_per_cm3": 5.91}, "thermal_conductivity": {"method": "Calculated by the harmonic theory of Allen and Feldman, in r²SCAN+rVV10 without spin, by our plane-wave PAW DFT code. That relaxed the cell's atoms again at its volume, to 0.003 eV/Å, and found its force constants by perturbation theory, at 500 eV and Γ. They were interpolated to 4×4×4 wavevectors, with the long-ranged forces of the Born charges. A mode's diffusivity sums its couplings to the others by the heat flux, and we gave that sum's delta function a Gaussian's standard deviation of 0.96 meV, which is four spacings of the lower half of the modes. The modes have Bose–Einstein statistics, and the structure is frozen at every temperature. Anharmonicity, the long free paths of sound waves, any electrons' heat and a film's interfaces are left out.", "known_error": "It usually reads low, and it failed its check on films. For about 55 bulk oxide glasses at room temperature, it gave a median 0.8 of the measured value, and 0.65 to 1.1 for eight in ten. About a quarter of those were measured as diffusivities, which we multiplied by our own heat capacities. For 19 oxide and nitride films the median was 0.8 too, but that range was 0.5 to 1.6, and it predicted the changes between one laboratory's films no better than assuming none. In–Zn and In–Ga–Zn oxides read 0.45 to 0.75, and no oxide of Hf or Zr could be checked. Other temperatures are nearly unchecked, and the cold values can be much lower still, as Si₃N₄'s was at 100 K.", "at_300_k_w_per_m_k": 0.745, "along_x_y_and_z_at_300_k_w_per_m_k": [0.702, 0.742, 0.79], "by_temperature_w_per_m_k": {"100 K": 0.452, "150 K": 0.574, "200 K": 0.654, "250 K": 0.708, "300 K": 0.745, "400 K": 0.788, "500 K": 0.811, "600 K": 0.825}}, "dielectric_response": {"method": "Perturbation theory in r²SCAN+rVV10 by our DFT code, on a shifted 2×2×2 mesh, with the ions' part from the harmonic modes at Γ. One soft mode can dominate that part in a cell.", "known_error": "These weren't themselves checked against measurements. In 356 oxide cells both constants were a median 2% above those of a method in VASP, whose static constant erred by about 25% against measured oxides. That one was 1.6 to 1.8 times too high for five of nine films with much La or Zr, and only 0.4 to 0.6 of the four highest measured constants, those of Nb₂O₅, SrTa₂O₆, LaLuO₃ and a bismuth borate.", "electronic_dielectric_constant": 4.41, "static_dielectric_constant": 13.4, "mean_born_charges_e": {"In": 3.11, "O": -2.08, "Zn": 2.08}}, "run_times": ["r²SCAN+rVV10 relaxation, perturbation theory with a field and Allen–Feldman sums in our DFT code (95 atoms): 667 s on 16 vCPUs (AMD EPYC)."]}